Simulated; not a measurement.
{"formula": "Zr6PdBi2", "space_group": "P-62m", "property": "relaxed structure and formation energy", "method": {"name": "r²SCAN", "program": "dft", "known_error": "On compounds other than oxides and halides in our tests, it missed measured formation enthalpies by 0.06 eV per atom and volumes by 1.6% on average. Its competing phases and elements may have used any of our builds. Put on one zero, their energies agreed within 0.13 meV per atom in nine of ten, but about one magnetic run in fifty ended in another state."}, "notes": ["A learned potential took the relaxation's first steps, and DFT finished it. No distortion of lower symmetry was looked for, except any that an order of spins or orbitals brings, so the crystal may be unstable against one.", "The values with spin–orbit coupling rest on a further run, with no atom moved. All the others leave it out. In our tests on four compounds of Pb, formation energies lay 0.12 eV per atom below measured enthalpies on average without the coupling, and 0.03 below with it.", "The hull is built from a list of measured and predicted phases of these elements, in the same method. Most of those were relaxed by a learned potential and then loosely by DFT, which in a few left the potential's cell as it was.", "In our tests the cohesive energies of 22 transition metals missed by 0.4 eV per atom on average, and a compound carries its elements' errors in proportion.", "Without spin–orbit coupling, which lowers free atoms of Tl, Pb, Bi and Po, the cohesive energy is too high.", "The states at the Fermi level are averaged over about 0.1 eV.", "A label such as Zr1 counts that element's sites, in the structure's order.", "The formation energy is relative to ω-Zr (lower in r²SCAN than its usual form), fcc Pd (ferromagnetic in r²SCAN, unlike the real metal; the moments lower that metal by about 10 meV per Pd atom) and rhombohedral Bi.", "Our list of phases has no other structure of this formula, so none was compared."], "structure": {"cell": {"a": 7.961, "c": 3.73}, "sites": [["Zr", "3f", 0.4007, 0, 0], ["Zr", "3g", 0.7534, 0, 0.5], ["Pd", "1a", 0, 0, 0], ["Bi", "2d", "1/3", "2/3", 0.5]], "relaxed_in": "r²SCAN", "before_relaxation": {"source": "a calculated one, made by putting other elements into a structure from the Materials Project or the Crystallography Open Database and relaxing it with the learned potential PET-OMat", "space_group": "P-62m", "cell": {"a": 7.972, "c": 3.746}, "sites": [["Zr", "3f", 0.3999, 0, 0], ["Zr", "3g", 0.7541, 0, 0.5], ["Pd", "1a", 0, 0, 0], ["Bi", "2d", "1/3", "2/3", 0.5]]}}, "values": {"formation_energy_eV_per_atom": -0.471, "energy_above_hull_meV_per_atom": 0, "cohesive_energy_eV_per_atom": 5.23, "band_gap_eV": 0.0, "states_at_fermi_level_per_eV_per_atom": 0.65, "unenhanced_sommerfeld_coefficient_mJ_per_K2_per_mol_of_atoms": 1.53, "density_g_per_cm3": 8.69, "volume_Å3_per_atom": 22.75, "magnetic_order": "none", "formation_energy_with_spin_orbit_eV_per_atom": -0.449, "band_gap_with_spin_orbit_eV": 0.0, "states_at_fermi_level_with_spin_orbit_per_eV_per_atom": 0.65, "dimensions_of_bonding": 3, "is_polar": false, "nearest_neighbours_Å": {"Zr–Pd": 2.71, "Zr–Bi": 3.06}, "neighbours": {"Zr1": "4 Bi at 3.06 Å, 1 Pd at 3.19 Å and 8 Zr (4 at 3.35, 2 at 3.37 and 2 at 3.73 Å)", "Zr2": "2 Pd at 2.71 Å (87° apart), 2 Bi at 3.06 Å and 10 Zr at 3.35 to 3.73 Å", "Pd": "9 Zr (6 at 2.71 and 3 at 3.19 Å)", "Bi": "9 Zr at 3.06 Å"}, "shortest_distances_of_other_pairs_Å": {"Pd–Pd": 3.73, "Bi–Bi": 3.73}, "lowest_mixture_of_other_formulas": [{"formula": "Zr2Bi", "space_group": "I4/mmm", "share_of_atoms": 0.667, "formation_energy_eV_per_atom": -0.416, "structure_is_by_analogy": true}, {"formula": "Zr2Pd", "space_group": "I4/mmm", "share_of_atoms": 0.333, "formation_energy_eV_per_atom": -0.49, "structure_is_from": "the Materials Project"}], "energy_above_that_mixture_meV_per_atom": -30}, "notes_on_the_results": {"notes": ["The relaxed crystal is itself among the listed phases, one built by analogy with a form of Zr₆NiBi₂.", "No lower state came from starting with parallel or opposed spins."]}, "run_times": {"relaxation_and_ground_state": ["r²SCAN single point, 10 runs (9 atoms): from 12 s (250 k-points, light settings) to 37 s (250 k-points, spin-polarised, light settings) on 4 vCPUs (AMD EPYC), summing to 3.8 min.", "r²SCAN single point, 2 runs (18 atoms, spin-polarised, light settings): 24 s (5×5×5 k-mesh) and 32 s (180 k-points) on 16 vCPUs (AMD EPYC).", "r²SCAN relaxation (9 atoms, 250 k-points, 4 steps): 25 s on 4 vCPUs (AMD EPYC).", "r²SCAN relaxation (9 atoms, 637 k-points, 4 steps): 10 s on 16 vCPUs (AMD EPYC).", "r²SCAN single point with band energies (9 atoms, 275 k-points, bands at 132 k-points): 14 s on 16 vCPUs (AMD EPYC).", "r²SCAN single point with density of states (9 atoms, 128 k-points, 1,024-point k-mesh for the density of states): 34 s on 4 vCPUs (AMD EPYC).", "r²SCAN+SOC single point with density of states (9 atoms, 128 k-points, 1,024-point k-mesh for the density of states): 28 s on 16 vCPUs (AMD EPYC).", "Together these used 48 vCPU-minutes."]}}